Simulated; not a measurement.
{"formula": "V5Ir4Pt", "space_group": "P4/mmm", "property": "orbital make-up of the electronic states", "method": {"name": "r²SCAN, with Löwdin's projections of the states", "program": "our DFT code", "known_error": "In our tests on 61 crystals, our DFT code and VASP agreed within 0.05 eV on a centre and 1 point on a share nine times in ten, but another choice of orbitals often changes a share by 10 to 60% of itself, and typically moves a centre by 0.1 eV, or by 0.3 for an early metal's d and 0.7 for a metal's p."}, "notes": ["Our DFT code projects the states on free atoms' orbitals, made orthogonal by Löwdin's method, and our own script averages over energy, so counts and shares are approximate.", "A shell's centre is the mean energy of the middle 80% of its filled states, over all its element's atoms, and its marks are the means around their 10% and 90% points. Its count includes its share of the bonds, so a formally empty shell has one too.", "Energies are from the Fermi level, and states are counted down to −12 eV, or −17 for V 3d. A shell may have gaps between its marks, so its centre is a mean and needn't be a level. Weight in a distant band can pull a mark far out, and the centre too.", "Densities of states are of both spins, and are converged to about 5%, except beside narrow peaks and in dips. Those at the Fermi level are averaged over about 0.1 eV, so beside a steep edge they take in its tail.", "The rest of the states lies in shells that aren't named, such as most elements' outer s, or in no orbital, as between the atoms. Most metals' empty p shells aren't projected on, so their neighbours' counts and shares take in part of that weight.", "These states are calculated without spin–orbit coupling, which would split Ir 5d and Pt 5d."], "caution": "The crystal's structure or ground state is in some doubt; see the notes after the results.", "structure": {"cell": {"a": 2.732, "c": 18.444}, "sites": [["V", "1a", 0, 0, 0], ["V", "2g", 0, 0, 0.198], ["V", "2g", 0, 0, 0.3951], ["Ir", "2h", 0.5, 0.5, 0.0987], ["Ir", "2h", 0.5, 0.5, 0.2963], ["Pt", "1d", 0.5, 0.5, 0.5]], "relaxed_in": "r²SCAN", "starting_structure": "a calculated one from the Alexandria database"}, "values": {"filled_shells": {"V 3d": {"electrons_per_atom": 3.9, "centre_eV": -2.06, "lower_mark_eV": -5.2, "upper_mark_eV": -0.3}, "Ir 5d": {"electrons_per_atom": 7.9, "centre_eV": -3.56, "lower_mark_eV": -5.6, "upper_mark_eV": -1.2}, "Pt 5d": {"electrons_per_atom": 8.9, "centre_eV": -4.26, "lower_mark_eV": -6.1, "upper_mark_eV": -2.1}}, "states_at_the_fermi_level_per_eV_per_atom": 0.96, "mean_states_per_eV_per_atom_in_ranges_from_the_fermi_level": {"−1.5 to 0 eV": 1.02, "−0.3 to 0 eV": 1.07, "0 to 0.3 eV": 0.82, "0 to 1.5 eV": 0.99}, "shares_at_the_fermi_level_percent": {"V 3d": 68, "Ir 5d": 20, "Pt 5d": 2, "the rest": 10}, "states_at_the_fermi_level_per_eV_per_atom_of_its_element": {"V 3d": 1.3, "Ir 5d": 0.48, "Pt 5d": 0.22}}, "ground_state": {"method": "r²SCAN", "program": "our DFT code", "energy_above_hull_meV_per_atom": 48, "magnetic_order": "antiferromagnetic"}, "notes_on_the_results": {"notes": ["Within 1.5 eV of the Fermi level the density of states, per eV and atom and averaged over about 0.1 eV, is highest (1.60) at +1.25 eV. Within 1.5 eV of the Fermi level it is lowest (0.65) at +0.40 eV.", "The remaining notes are on the crystal's structure and ground state.", "DFT often gives a metal weak moments that the real one lacks, so this one's may not be real."]}, "run_times": {"this_property": ["Our DFT code, r²SCAN single point with density of states (20 atoms, 9×9×9 k-mesh, 17×17×17 k-mesh for the density of states, spin-polarised): 3.2 min on 16 vCPUs (AMD EPYC)."]}}